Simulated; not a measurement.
{"formula": "P2NHF4", "space_group": "P2_1/c", "property": "orbital make-up of the electronic states", "method": {"name": "r²SCAN+rVV10, with Löwdin's projections of the states", "program": "our DFT code", "known_error": "In our tests on 61 crystals, our DFT code and VASP agreed within 0.05 eV on a centre and 1 point on a share nine times in ten, but another choice of orbitals often changes a share by 10 to 60% of itself, and typically moves a centre by 0.1 eV, or by 0.3 for an early metal's d and 0.7 for a metal's p."}, "notes": ["Our DFT code projects the states on free atoms' orbitals, made orthogonal by Löwdin's method, and our own script averages over energy, so counts and shares are approximate.", "A shell's centre is the mean energy of the middle 80% of its filled states, over all its element's atoms, and its marks are the means around their 10% and 90% points. Its count includes its share of the bonds, so a formally empty shell has one too.", "What a shell has below the lowest energy that is counted, as in the 2s bands of N, O and F, is left out, so its count can be short.", "Energies are from the valence-band top, and states are counted down to −12 eV. A shell may have gaps between its marks, so its centre is a mean and needn't be a level. Weight in a distant band can pull a mark far out, and the centre too.", "The shares of the highest filled and the lowest empty state are means over any states that are degenerate with them. Those within 0.3 eV can differ, since a flatter band nearby can outweigh that state.", "The rest of the states lies in shells that aren't named, such as most elements' outer s, or in no orbital, as between the atoms.", "The remaining notes are on the crystal's structure and ground state.", "In a crystal of molecules, the gap in r²SCAN+rVV10 was typically 35 to 45% narrower than by G₀W₀ in our tests."], "structure": {"cell": {"a": 8.262, "b": 4.557, "c": 13.632, "beta": 121.12}, "sites": [["P", "4e", 0.1944, 0.0822, 0.3483], ["P", "4e", 0.2117, 0.6643, 0.6572], ["N", "4e", 0.3075, 0.6186, 0.7993], ["H", "4e", 0.4336, 0.7161, 0.8556], ["F", "4e", 0.1821, 0.6479, 0.932], ["F", "4e", 0.2411, 0.4892, 0.1557], ["F", "4e", 0.3701, 0.2559, 0.448], ["F", "4e", 0.3915, 0.5823, 0.6483]], "relaxed_in": "r²SCAN+rVV10", "starting_structure": "a measured one from the Crystallography Open Database"}, "values": {"filled_shells": {"P 3p": {"electrons_per_atom": 1.7, "centre_eV": -3.72, "lower_mark_eV": -7.4, "upper_mark_eV": -0.2}, "N 2p": {"electrons_per_atom": 4.4, "centre_eV": -4.81, "lower_mark_eV": -9.8, "upper_mark_eV": -1.1}, "H 1s": {"electrons_per_atom": 0.5, "centre_eV": -6.88, "lower_mark_eV": -9.7, "upper_mark_eV": -0.8}, "F 2p": {"electrons_per_atom": 5.5, "centre_eV": -5.23, "lower_mark_eV": -8.0, "upper_mark_eV": -3.3}}, "shares_within_0.3_eV_of_the_valence_band_top_percent": {"P 3p": 35, "F 2p": 19, "N 2p": 9, "H 1s": 2, "the rest": 34}, "shares_within_0.3_eV_of_the_conduction_band_bottom_percent": {"P 3p": 63, "F 2p": 11, "H 1s": 2, "N 2p": 2, "the rest": 22}, "shares_of_the_highest_filled_state_percent": {"P 3p": 33, "F 2p": 19, "N 2p": 8, "H 1s": 3, "the rest": 36}, "shares_of_the_lowest_empty_state_percent": {"P 3p": 60, "F 2p": 11, "H 1s": 3, "N 2p": 1, "the rest": 25}}, "ground_state": {"method": "r²SCAN+rVV10", "program": "our DFT code", "energy_above_hull_meV_per_atom": 132, "magnetic_order": "none"}, "notes_on_the_results": {"notes": ["The remaining notes are on the crystal's structure and ground state.", "Its volume ends 10% smaller than in the measured structure from which it began. The calculation leaves out thermal and zero-point expansion."]}, "run_times": {"this_property": ["Our DFT code, r²SCAN+rVV10 single point with density of states (32 atoms, 54 k-points, 420-point k-mesh for the density of states): 80 s on 16 vCPUs (Intel Xeon)."]}}